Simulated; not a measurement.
{"formula": "Co", "space_group": "P6_3/mmc", "property": "relaxed structure and ground state", "method": {"name": "LDA", "program": "dft", "in_general": "The crystal is relaxed with density functional theory in a plane-wave PAW code, using LDA, the local density approximation, with spin. DFT starts from a learned potential's guess (PET-MAD or PET-OMat) where that lies near the starting structure, and from the starting structure too where the guess goes far. A few collinear magnetic orders are tried wherever a moment survives, and the relaxation keeps the starting symmetry unless such an order lowers it. All this is at 0 K, for perfectly ordered crystals, without zero-point energy, spin–orbit coupling, a Hubbard U or long-range dispersion forces."}, "structure": {"cell": {"a": 2.429, "c": 3.919}, "sites": [["Co", "2c", "1/3", "2/3", 0.25]], "relaxed_in": "LDA", "starting_structure": "a measured one from the Crystallography Open Database", "before_relaxation": {"space_group": "P6_3/mmc", "cell": {"a": 2.507, "c": 4.07}, "sites": [["Co", "2c", "1/3", "2/3", 0.25]]}}, "values": {"volume_Å3_per_atom": 10.01, "density_g_per_cm3": 9.77, "formation_energy_eV_per_atom": 0.0, "band_gap_eV": 0.0, "magnetic_order": "ferromagnetic", "net_spin_moment_μB_per_formula_unit": 1.51, "largest_atomic_spin_moment_μB": 1.56}, "measured": ["Measured at an unlisted temperature: a = 2.507 Å and c = 4.070 Å (Taylor and Floyd, Acta Crystallographica, 1950; COD 9010967). The relaxed volume is 9.6% smaller."], "notes_on_the_results": {"notes": ["Relaxed Co: space group P6_3/mmc, 2 atoms in the primitive cell, 10.01 Å³ per atom, 9.77 g/cm³", "Neighbours: Co has 12 Co (6 at 2.41 and 6 at 2.43 Å) [anticuboctahedron].", "Formation energy: 0.000 eV per atom, from ferromagnetic hcp Co (space group P6_3/mmc).", "Magnetism: ferromagnetic, with a net moment of 1.51 μB per formula unit (μ₀M = 1.763 T). The moments within atomic spheres, whose radii are about 0.4 of each atom's shortest bond and so grow with it, are Co 1.56 μB.", "This is the lowest state found from nine collinear starts. On the structure relaxed from parallel spins, rougher runs with fewer k-points give the states these energies in meV per Co, by the share of Co–Co pairs that are opposed: parallel, 0; half at 2.41 Å and half at 3.42 Å (1.2 μB on Co), +93; 1/3 at 2.41 Å and 2/3 at 3.42 Å (0.8 μB on Co), +116; no moments, +126. With each relaxed and with the full k-points, the best other state lies 86 meV per Co higher. The list leaves out further states, from +126 up.", "Band gap (LDA): none, so it is a metal. The density of states at the Fermi level, averaged over about 0.1 eV, is 0.81 per eV per atom. Its spin polarisation is 59%, in favour of the minority spin."]}, "run_times": {"this_calculation": ["LDA single point, 13 runs: from 2 s (2 atoms, 600 k-points, spin-polarised) to 21 s (8 atoms, 1,100 k-points, spin-polarised, light settings) on 4 vCPUs, summing to 94 s.", "LDA relaxation, 3 runs (spin-polarised): from 6 s (4 atoms, 1,125 k-points, 6 steps) to 12 s (2 atoms, 5,200 k-points, 5 steps) on 4 vCPUs, summing to 29 s.", "LDA relaxation (4 atoms, 6,075 k-points, spin-polarised, 9 steps): 14 s on 16 vCPUs (Intel Xeon).", "LDA single point, 2 runs (2 atoms, 3,179 k-points, spin-polarised, light settings): 8 to 31 s each on 4 vCPUs.", "LDA single point with band energies (2 atoms, 12,393 k-points, bands at 695 k-points, spin-polarised): 20 s on 4 vCPUs (Intel Xeon).", "Together these used 16 vCPU-minutes."]}}